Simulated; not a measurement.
{"formula": "EuNi9Si2", "space_group": "I4_1/amd", "property": "magnetic ground state among collinear orders", "method": {"name": "r²SCAN", "program": "dft", "known_error": "On compounds whose moments are Eu's in our tests, it told rightly whether a magnet has a net moment or is an antiferromagnet in 40 of 65, gave a net moment to 25 of the 51 antiferromagnets, and gave moments to all 6 that have no magnetic order. Its competing phases and elements may have used any of our builds. Put on one zero, their energies agreed within 0.13 meV per atom in nine of ten, but about one magnetic run in fifty ended in another state."}, "notes": ["The moments are spins alone, and a site's is that within a sphere whose radius is about 0.4 of its atom's shortest bond.", "A label such as Ni2 counts that element's sites, in the structure's order.", "The polarisation is averaged over about 0.1 eV.", "Eu's filled 4f levels lie too high, and can add states of one spin at the Fermi level, so the polarisation may be far too large.", "r²SCAN puts Eu's filled 4f levels too high, which narrows the gap of a compound of divalent Eu or closes it, and its volume can be 5% too small. It also binds trivalent Eu too weakly, by about 0.6 eV for each Eu atom beyond its usual error, in our test against measurement.", "In our tests r²SCAN made most magnetic metals' net moments too large, a few by over half. A weak moment can be several times too large, and even a large one may not be real."], "caution": "Some of these results are doubtful; see the notes after them.", "values": {"magnetic_order": "ferromagnetic", "kind_of_order_is_decided_in_this_method": false, "net_moment_μB_per_formula_unit": 5.92, "magnetisation_T": 0.47, "site_moments_μB": {"Eu": 6.58, "Ni2": -0.12}, "spin_polarisation_at_fermi_level_percent": 57, "list_of_orders": [{"order": "spins opposed in all of the Eu–Eu pairs at 5.10 Å", "energy_meV_per_magnetic_atom": -2.0}, {"order": "parallel spins", "energy_meV_per_magnetic_atom": 0}, {"order": "spins opposed in 3/4 of the Eu–Eu pairs at 5.10 Å", "energy_meV_per_magnetic_atom": 1.3}, {"order": "spins opposed in 1/4 of the Eu–Eu pairs at 5.10 Å", "energy_meV_per_magnetic_atom": 2.3}]}, "structure": {"origin_choice": 2, "cell": {"a": 9.721, "c": 6.156}, "sites": [["Eu", "4a", 0, 0.75, 0.125], ["Ni", "4b", 0, 0.25, 0.375], ["Ni", "32i", 0.1248, 0.0465, 0.1883], ["Si", "8d", 0, 0, 0.5]], "relaxed_in": "r²SCAN", "starting_structure": "a calculated one from the Materials Project"}, "ground_state": {"method": "r²SCAN", "program": "dft", "energy_above_hull_meV_per_atom": 0}, "notes_on_the_results": {"notes": ["By their coarse meshes of k-points, the list's energies can be several meV off.", "The magnetic order is undecided, since the lowest states are too close to rank with confidence. One of them has opposed spins and no net moment, and the values are for another.", "This is the lowest state found from five collinear starts. The list's distances and energies, per Eu, are from rougher runs with fewer k-points, on the structure relaxed from parallel spins. With the full k-points, and relaxed only where that promised a gain, the best other state lies 3.2 meV per Eu higher. The list leaves out further states, from +6.4 up."]}}